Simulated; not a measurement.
{"formula": "Rb4CoO4", "space_group": "P-1", "property": "refractive index and optical absorption", "method": {"name": "r²SCAN+U by independent particles, moved to HSE06's gap, without excitons, local fields, phonons or spin–orbit coupling", "program": "dft", "known_error": "We have no test on magnets, and in our tests on 54 other crystals with direct gaps over 1.2 eV, it missed the refractive index measured below the gap by 3% on average."}, "notes": ["In a magnet one shift for all transitions is crude, and those within an ion's own shell, which colour many such crystals, are missing.", "The onsets share the error of HSE06's gap. In our tests on 44 magnetic insulators of 3d metals, HSE06 missed the measured gap, mostly an edge of absorption, by 0.7 eV on average, and was usually too wide.", "The remaining notes are on the crystal's structure and ground state.", "In our tests on oxides, the gap in r²SCAN with a U missed measured ones by 0.5 eV on average, and was about as often too wide as too narrow.", "r²SCAN+U can choose the wrong magnetic order, or give one to a crystal that really has none."], "caution": "The crystal's structure or ground state is in some doubt; see the notes after the results.", "structure": {"cell": {"a": 6.844, "b": 6.834, "c": 9.343, "alpha": 74.01, "beta": 83.42, "gamma": 63.87}, "sites": [["Rb", "2i", 0.2515, 0.4228, 0.1374], ["Rb", "2i", 0.3002, 0.2641, 0.542], ["Rb", "2i", 0.1787, 0.881, 0.3624], ["Rb", "2i", 0.268, 0.0057, 0.9335], ["Co", "2i", 0.2322, 0.6361, 0.7545], ["O", "2i", 0.0558, 0.7612, 0.896], ["O", "2i", 0.0472, 0.6492, 0.6244], ["O", "2i", 0.4346, 0.3506, 0.8277], ["O", "2i", 0.3565, 0.8234, 0.6629]], "relaxed_in": "r²SCAN+U (U = 2.3 eV on Co)", "starting_structure": "a calculated one from the Open Quantum Materials Database"}, "values": {"refractive_index_at_long_wavelengths": 1.78, "electronic_permittivity": 3.16, "refractive_index_at_589_nm": 1.85, "refractive_index_at_589_nm_by_polarisation": {"at 22° from c": 1.83, "at 22° from a": 1.84, "at 45° from b": 1.87}, "birefringence_at_long_wavelengths": 0.032, "birefringence_at_589_nm": 0.036, "abbe_number": 13, "onset_of_direct_absorption_at_1_per_μm_eV": 3.33, "onset_above_band_gap_eV": 0.04, "onset_of_direct_absorption_at_10_per_μm_eV": 3.57, "direct_absorption_at_589_nm_per_μm": 0, "efficiency_of_an_ideal_solar_cell_0.5_μm_thick_by_direct_absorption_percent": 2.1}, "ground_state": {"method": "r²SCAN+U", "program": "dft", "energy_above_hull_meV_per_atom": 0, "magnetic_order": "antiferromagnetic"}, "notes_on_the_results": {"notes": ["Every transition is moved up by 1.21 eV, which makes the least direct gap 3.30 eV, as in HSE06. That is also its band gap, to within 0.02 eV.", "The transition across r²SCAN+U's least direct gap is forbidden or nearly so: its Kane energy 2|p|²/m is under 0.01 eV. No transition at that point up to 3.0 eV higher has a mean Kane energy of 1 eV.", "The polarisations' onsets lie close together: their spread, from where one reaches 1 per μm to where all do, is 0.06 eV.", "Up to 10 eV, the mean ε₂, smoothed by 0.1 eV, has 6 peaks, of which the lowest in energy and the most prominent are 3.5 at 3.7 eV, 2.1 at 4.3 eV, 2.3 at 5.5 eV and 4.9 at 6.6 eV.", "The remaining notes are on the crystal's structure and ground state.", "The crystal's relaxation moved far from the starting structure."]}, "run_times": {"this_property": ["HSE06 single point with band energies (36 atoms, 12 k-points, bands at 6 k-points, spin-polarised): 90 s on 32 vCPUs (Intel Xeon).", "r²SCAN+U single point with independent-particle optics (36 atoms, 60 k-points, 317 bands, k·p interpolation between the k-points, spin-polarised): 4.2 min on 16 vCPUs (Intel Xeon).", "r²SCAN+U single point with independent-particle optics (36 atoms, 60 k-points, 1 k-point for the optics, 78 empty bands, spin-polarised): 88 s on 16 vCPUs (Intel Xeon).", "Together these used 2.3 vCPU-hours."]}}